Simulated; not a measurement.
{"formula": "YFe2P2", "space_group": "I4/mmm", "property": "plasma frequency and Fermi velocity", "method": {"name": "r²SCAN", "program": "The DFT code and BoltzTraP2 26.3.1", "known_error": "In our tests on 28 metals, its plasma frequencies missed the measured ones by 13% in the median and were mostly too high, most of all in the magnets Fe and FeSn, at 1.7 and 2.6 times the measured."}, "notes": ["BoltzTraP2 interpolated the bands from 147 irreducible k-points. The sums over the Fermi surface are at 300 K, without spin–orbit coupling. The plasma frequency is Drude's, unscreened. All electrons are taken to have one mean free path λ, which isn't calculated. Correlations that make electrons heavier are left out.", "These are the figures of the magnetic order that is given, and can change much with that order.", "The remaining notes are on the crystal's structure and ground state.", "r²SCAN puts the magnetic metals Cr, Fe and Co too low in energy beside many of their compounds, so one that has been made can seem unstable, most of all where that element is among its competing phases.", "In square sheets of Fe in tetrahedra, r²SCAN gives moments that are too large, and often a gap. Real crystals with such sheets are mostly metals, with smaller moments or, as in FeSe and LiFeAs, no magnetic order.", "r²SCAN can give a metal moments that are too large, or that the real one lacks, and can choose the wrong order."], "values": {"plasma_frequency_eV": 3.17, "rms_fermi_velocity_1e5_m_per_s": 3.9, "resistivity_times_mean_free_path_1e-16_ohm_m2": 19.9, "lowest_plasma_frequency_eV": 2.73, "highest_plasma_frequency_eV": 3.37, "resistivity_times_mean_free_path_along_best_axis_1e-16_ohm_m2": 17.3, "resistivity_times_mean_free_path_along_worst_axis_1e-16_ohm_m2": 28.3}, "structure": {"cell": {"a": 3.815, "c": 9.559}, "sites": [["Y", "2a", 0, 0, 0], ["Fe", "4d", 0, 0.5, 0.25], ["P", "4e", 0, 0, 0.3658]], "relaxed_in": "r²SCAN", "starting_structure": "a calculated one, made by putting other elements into a structure from the Materials Project or the Crystallography Open Database and relaxing it with the learned potential PET-OMat"}, "ground_state": {"method": "r²SCAN", "program": "dft", "energy_above_hull_meV_per_atom": 53, "magnetic_order": "antiferromagnetic"}, "notes_on_the_results": {"notes": ["The plasma frequency is 3.37 eV in the ab plane and 2.73 along c, with a root mean square of 3.17. On their own k-mesh, these sums have 0.35 states per eV and atom at the Fermi level.", "The resistivity times λ is 17.3 × 10⁻¹⁶ Ω m² in the ab plane and 28.3 along c, with a harmonic mean of 19.9."]}, "run_times": {"this_property": ["r²SCAN single point with band energies, 3 runs (10 atoms, 648 k-points, spin-polarised): from 22 s (bands at 72 k-points) to 29 s (bands at 320 k-points) on 16 vCPUs (Intel Xeon), summing to 75 s.", "BoltzTraP2, band interpolation and Boltzmann transport, 2 runs (10 atoms, 12 bands): 4 s (72 irreducible k-points) and 5 s (147 irreducible k-points) on 4 vCPUs (AMD EPYC).", "Together these used 21 vCPU-minutes."]}}